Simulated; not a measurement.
{"formula": "SrBr2·6H2O", "space_group": "P321", "property": "band gap under pressure", "method": {"name": "r²SCAN+rVV10, from cells of slightly less and more volume with the shape and atoms relaxed, at 0 K", "program": "dft", "known_error": "In our tests of r²SCAN on nine mostly stiff crystals without moments, the gap's dE/d ln V was on average 1.0 eV from the measured one and its dE/dP 7 meV per GPa, though a soft crystal's error per GPa can be many times that."}, "notes": ["Its molecules, chains or layers are only weakly bound to one another, so the modulus, and any slope per GPa, is rough.", "The remaining notes are on the crystal's structure and ground state.", "The gap in r²SCAN+rVV10 is typically 20 to 30% too narrow, by our tests."], "structure": {"cell": {"a": 8.149, "c": 4.067}, "sites": [["Sr", "1a", 0, 0, 0], ["O", "3e", 0.3135, 0, 0], ["O", "3f", 0.786, 0, 0.5], ["H", "6g", 0.0954, 0.4331, 0.9044], ["H", "6g", 0.1088, 0.767, 0.4789], ["Br", "2d", "1/3", "2/3", 0.5593]], "relaxed_in": "r²SCAN+rVV10", "starting_structure": "a measured one from the Crystallography Open Database"}, "values": {"gap_slope_with_pressure_meV_per_GPa": 101, "gap_slope_with_log_volume_eV": -2.34, "least_direct_gap_slope_with_log_volume_eV": -2.34, "hydrostatic_bulk_modulus_GPa": 23.2}, "ground_state": {"method": "r²SCAN+rVV10", "program": "dft", "energy_above_hull_meV_per_atom": 0, "band_gap_eV": 4.64, "magnetic_order": "none"}, "notes_on_the_results": {"notes": ["With 2% less and more volume (steps of 0.02 in ln V), and the shape and atoms relaxed, the pressure changes by +0.49 and −0.44 GPa, which is a bulk modulus of 23.2 GPa. Each 1% of volume changes a by 0.25% and c by 0.51%.", "The r²SCAN+rVV10 gap changes by +47 meV when squeezed and by −47 meV when stretched, so dE/d ln V is −2.34 eV and dE/dP is 101.0 meV per GPa.", "The gap stays direct, so the least direct gap has nearly the same slope."]}, "run_times": {"this_property": ["r²SCAN+rVV10 relaxation in a fixed cell, 5 runs (21 atoms, 243 k-points): from 10 s (2 steps) to 18 s (5 steps) on 16 vCPUs (AMD EPYC), summing to 64 s.", "r²SCAN+rVV10 single point with band energies (21 atoms, 45 k-points, bands at 24 k-points): 12 s on 4 vCPUs (AMD EPYC).", "r²SCAN+rVV10 single point with band energies, 2 runs (21 atoms, 45 k-points, bands at 24 k-points): 6 s each on 16 vCPUs (AMD EPYC).", "Together these used 21 vCPU-minutes."]}}